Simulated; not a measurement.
{"formula": "SrPtSn2Ge", "space_group": "I4mm", "property": "orbital make-up of the electronic states", "method": {"name": "r²SCAN, with Löwdin's projections of the states", "program": "our DFT code", "known_error": "In our tests on 61 crystals, our DFT code and VASP agreed within 0.05 eV on a centre and 1 point on a share nine times in ten, but another choice of orbitals often changes a share by 10 to 60% of itself, and typically moves a centre by 0.1 eV, or by 0.3 for an early metal's d and 0.7 for a metal's p."}, "notes": ["Our DFT code projects the states on free atoms' orbitals, made orthogonal by Löwdin's method, and our own script averages over energy, so counts and shares are approximate.", "A shell's centre is the mean energy of the middle 80% of its filled states, over all its element's atoms, and its marks are the means around their 10% and 90% points. Its count includes its share of the bonds, so a formally empty shell has one too.", "Energies are from the Fermi level, and states are counted down to −12 eV, or −17 for Sn 5s, Sn 5p, Ge 4s and Ge 4p. A shell may have gaps between its marks, so its centre is a mean and needn't be a level. Weight in a distant band can pull a mark far out, and the centre too.", "Densities of states are of both spins, and are converged to about 5%, except beside narrow peaks and in dips. Those at the Fermi level are averaged over about 0.1 eV, so beside a steep edge they take in its tail.", "The rest of the states lies in shells that aren't named, such as most elements' outer s, or in no orbital, as between the atoms. Most metals' empty p shells aren't projected on, so their neighbours' counts and shares take in part of that weight.", "The empty d shell of Sr is projected on for the shares, and not for the counts.", "The d shell of Sr is wide enough to take in part of the neighbours' states, so its weight at the Fermi level can be too high.", "These states are calculated without spin–orbit coupling, which would split Pt 5d and Sn 5p."], "structure": {"cell": {"a": 4.724, "c": 10.843}, "sites": [["Sr", "2a", 0, 0, 0], ["Pt", "2a", 0, 0, 0.3606], ["Sn", "4b", 0, 0.5, 0.243], ["Ge", "2a", 0, 0, 0.5843]], "relaxed_in": "r²SCAN", "starting_structure": "a calculated one from the Open Quantum Materials Database"}, "values": {"filled_shells": {"Pt 5d": {"electrons_per_atom": 9.1, "centre_eV": -3.93, "lower_mark_eV": -5.4, "upper_mark_eV": -2.2}, "Sn 5s": {"electrons_per_atom": 1.5, "centre_eV": -7.35, "lower_mark_eV": -10.7, "upper_mark_eV": -1.8}, "Sn 5p": {"electrons_per_atom": 2.7, "centre_eV": -3.5, "lower_mark_eV": -8.2, "upper_mark_eV": -0.8}, "Ge 4s": {"electrons_per_atom": 1.6, "centre_eV": -8.63, "lower_mark_eV": -10.9, "upper_mark_eV": -3.4}, "Ge 4p": {"electrons_per_atom": 3.0, "centre_eV": -3.19, "lower_mark_eV": -7.2, "upper_mark_eV": -0.7}}, "states_at_the_fermi_level_per_eV_per_atom": 0.26, "mean_states_per_eV_per_atom_in_ranges_from_the_fermi_level": {"−1.5 to 0 eV": 0.4, "−0.3 to 0 eV": 0.25, "0 to 0.3 eV": 0.29, "0 to 1.5 eV": 0.32}, "shares_at_the_fermi_level_percent": {"Sn 5p": 37, "Ge 4p": 23, "Pt 5d": 14, "Sr 4d": 13, "Sn 5s": 7, "Ge 4s": 1, "the rest": 6}, "states_at_the_fermi_level_per_eV_per_atom_of_its_element": {"Sr 4d": 0.16, "Pt 5d": 0.18, "Sn 5s": 0.046, "Sn 5p": 0.24, "Ge 4s": 0.014, "Ge 4p": 0.3}}, "ground_state": {"method": "r²SCAN", "program": "our DFT code", "energy_above_hull_meV_per_atom": 0, "magnetic_order": "none"}, "notes_on_the_results": {"notes": ["Within 1.5 eV of the Fermi level the density of states, per eV and atom and averaged over about 0.1 eV, is highest (0.66) at the upper end of that range. Within 1.5 eV of the Fermi level it is lowest (0.19) at +0.70 eV."]}, "run_times": {"this_property": ["Our DFT code, r²SCAN single point with density of states, 2 runs (5 atoms, 8×8×8 k-mesh, 15×15×15 k-mesh for the density of states): 54 to 65 s each on 4 vCPUs (AMD EPYC).", "Of these, the runs added for the analysis of the shells (methods run: r²SCAN) used 3.6 vCPU-minutes.", "Of these, the runs added for the analysis of the Fermi level (methods run: r²SCAN) used 4.3 vCPU-minutes.", "A calculation may also rest on runs that weren't added for it."]}}